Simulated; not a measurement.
{"formula": "C12H6F6N2O", "space_group": "C2/c", "property": "spin–orbit splittings at the band edges", "method": {"name": "r²SCAN with spin–orbit coupling", "program": "dft", "known_error": "In our tests on 11 semiconductors with no atom heavier than tellurium, r²SCAN's split-off energies were typically 5% under the measured ones (in Carrier and Wei, arXiv:cond-mat/0403409), while its gaps are usually too narrow, and its spin splittings have had only one test against measurement (Sakano et al., arXiv:1205.3005)."}, "notes": ["The bands, and so the gap, were made self-consistent with spin–orbit coupling, with no atom moved.", "The crystal has an inversion, which with time reversal keeps every level twofold, so no band's spins are split.", "Coordinates of k are in the reciprocal axes of the conventional cell.", "The remaining notes are on the crystal's structure and ground state.", "In a crystal of molecules, the gap in r²SCAN+rVV10 was typically 35 to 45% narrower than by G₀W₀ in our tests."], "structure": {"cell": {"a": 10.681, "b": 11.455, "c": 10.058, "beta": 113.3}, "sites": [["C", "8f", 0.0059, 0.1896, 0.0482], ["C", "8f", 0.0696, 0.4433, 0.8744], ["C", "8f", 0.0799, 0.294, 0.0246], ["C", "8f", 0.1934, 0.4891, 0.9694], ["C", "8f", 0.2047, 0.3289, 0.1273], ["C", "8f", 0.2385, 0.0699, 0.9021], ["H", "8f", 0.1413, 0.0383, 0.8257], ["H", "8f", 0.233, 0.4323, 0.441], ["H", "8f", 0.2563, 0.2789, 0.2251], ["O", "4e", 0, 0.4954, 0.25], ["N", "8f", 0.0117, 0.3493, 0.9], ["F", "8f", 0.0413, 0.1193, 0.5687], ["F", "8f", 0.085, 0.1244, 0.1607], ["F", "8f", 0.1041, 0.2224, 0.4261]], "relaxed_in": "r²SCAN+rVV10", "starting_structure": "a measured one from the Crystallography Open Database"}, "values": {"r²SCAN_gap_without_the_coupling_eV": 3.73, "r²SCAN_gap_with_the_coupling_eV": 3.73, "valence_top_at": "Γ", "conduction_bottom_at": "near k = (0.33, 0, 0.17)", "valence_spin_splitting_meV": 0, "valence_spin_splitting_coefficient_α_eV_Å": 0, "conduction_spin_splitting_meV": 0, "conduction_spin_splitting_coefficient_α_eV_Å": 0}, "ground_state": {"method": "r²SCAN+rVV10", "program": "dft", "energy_above_hull_meV_per_atom": 268, "magnetic_order": "none"}, "notes_on_the_results": {"notes": ["Without the coupling, neither edge is a threefold level that lies clear of the other bands, so no split-off energy is given.", "The remaining notes are on the crystal's structure and ground state.", "Its volume ends 6% smaller than in the measured structure from which it began. The calculation leaves out thermal and zero-point expansion."]}, "run_times": {"this_property": ["r²SCAN single point, 2 runs (54 atoms): 7 s (18 k-points) and 36 s (96 k-points) on 16 vCPUs.", "r²SCAN single point with band energies, 3 runs (54 atoms, 18 k-points): from 19 s (bands at 48 k-points) to 22 s (bands at 32 k-points) on 16 vCPUs (Intel Xeon), summing to 60 s.", "r²SCAN+SOC single point with band energies (54 atoms, 18 k-points, with a search for the band edges over many further k-points): 57 s on 16 vCPUs (Intel Xeon).", "Together these used 43 vCPU-minutes."]}}